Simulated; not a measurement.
{"material": "amorphous Si₀.₇Sr₀.₃O₁.₇ on InAs", "family": "amorphous insulators on silicon, germanium and other cubic channels", "design": {"channel": "InAs", "host": "Si", "guest": "Sr", "share": 0.3, "nitrogen": 0}, "what": "one periodic stack of amorphous Si₀.₇Sr₀.₃O₁.₇ and InAs(001), with two interfaces", "formula": "In48Sr18As40O114Si42", "method": "A stack is periodic, with two abrupt interfaces on InAs(001), and has no native oxide, interlayer, hydrogen or fixed charge. Both of the channel's faces end in In. The insulator has just enough extra anions to take the electrons of the faces' cut bonds. The insulator was melted and quenched between the faces by the learned potential PET-MAD, with every mass set to 25 u, under restraints that keep the channel whole, its back bonds free of anions, the anions apart and the film unpolarised. Then r²SCAN relaxed it for up to about eight steps at one k-point, with the channel's inner planes held, and lined up the two sides by the potentials at their atoms. The insulator's edges are medians over 6 cells of the glass alone, which PET-MAD quenched and r²SCAN relaxed. They are from PBE0 with 1/ε∞ of exact exchange, in one snapshot of PET-MAD's zero-point and 300 K vibrations. The channel's edges are HSE06's at r²SCAN's lattice, with the valence edge raised as spin–orbit coupling raises r²SCAN's. The code is our DFT code, but for the channel's lattice and spin–orbit shift and the glass's ε∞, which are VASP's.", "check_against_measurements": {"summary": "This method failed its check, against internal photoemission from one group on 12 channels and photoemission from seven groups on silicon. Between channels, a change in the insulator's conduction edge over the channel's valence edge was 0.68 eV off (root mean square), where 0.5 was allowed and predicting no change gives 0.70. A change of insulator was 0.69 eV off for electrons, against 0.64, and 0.87 for holes, against 0.92. Without silica, both were about twice as far off as predicting no change. Against internal photoemission, the conduction edges of insulators other than silica lay 0.5 eV too low on silicon, on average, and 0.5 eV too high on germanium. Barriers for holes were 0.7 eV too high on average, and Al₂O₃'s and HfO₂'s on silicon 0.9 to 2.3 eV too high. Nine of the alloy channels weren't compared, SiGe among them. The channel's gap, which the barrier for electrons subtracts, is unchecked, as are the density, the permittivity and the bonds.", "properties": {}}, "caveats": ["The potential feels no long-range field, and it sets where the ions near the interface end up, and so the interface's dipole. Melting eight pairs again in r²SCAN moved their mean barriers by up to 0.7 eV, and the standard errors leave that out.", "A stack has a gap if r²SCAN gives it over 0.3 eV at its one k-point. The others are averaged in, and the mean is unsound if they are the majority.", "By our own rule, a cell is partly crystallised if its cations' strongest Bragg peak is over half a perfect crystal's. Glassy ones have 0.15 to 0.4 of it, and some lie between.", "The hybrid's gaps of these glasses can miss those of real films by about 2 eV either way. Silica's is 9.9 eV against a measured 8.9 (Afanas'ev and Stesmans, 2000)."], "this_stack": {"electron_barrier_ev": 4.626, "hole_barrier_ev": 3.062, "r2scan_gap_at_one_k_point_ev": 1.037}, "mean_of_all_stacks": {"electron_barrier_ev": 4.005, "hole_barrier_ev": 3.683, "percent_with_a_gap": 100.0}, "partly_crystallised": false, "strongest_bragg_peak_of_the_cations": 0.143, "mean_atom_of_the_channel_faces": {"bonds_to_insulator_anions": 2.25, "bonds_to_insulator_cations": 0.125, "bonds_along_the_face": 0.0, "share_with_under_four_bonds": 0.0}, "largest_force_left_ev_angstrom": 0.317, "quench_ps": 13.8, "structure_from_learned_potential": {"lattice_angstrom": [[12.219, 0.0, 0.0], [0.0, 12.219, 0.0], [0.0, 0.0, 34.133]], "sites_fractional": [["In", 0.064, 0.0037, 0.4462], ["In", 0.2478, 0.257, 0.4396], ["In", 0.9959, 0.5035, 0.4473], ["In", 0.2742, 0.748, 0.4495], ["In", 0.5174, 0.0123, 0.4466], ["In", 0.7877, 0.2901, 0.4468], ["In", 0.5524, 0.5253, 0.4523], ["In", 0.7583, 0.7476, 0.4481], ["As", 0.1227, 0.3877, 0.4008], ["As", 0.3819, 0.1267, 0.4021], ["As", 0.1432, 0.8616, 0.3992], ["As", 0.3944, 0.6191, 0.4071], ["As", 0.6356, 0.3802, 0.4025], ["As", 0.89, 0.1209, 0.4097], ["As", 0.632, 0.8759, 0.4036], ["As", 0.882, 0.6332, 0.4013], ["In", 0.9996, 0.2496, 0.3588], ["In", 0.2572, 0.0032, 0.3572], ["In", 0.0019, 0.7547, 0.3563], ["In", 0.2585, 0.5071, 0.3586], ["In", 0.5045, 0.2557, 0.3584], ["In", 0.7562, 0.0053, 0.3599], ["In", 0.503, 0.7538, 0.3589], ["In", 0.7551, 0.5057, 0.3574], ["As", 0.125, 0.125, 0.3132], ["As", 0.375, 0.375, 0.3132], ["As", 0.125, 0.625, 0.3132], ["As", 0.375, 0.875, 0.3132], ["As", 0.625, 0.125, 0.3132], ["As", 0.875, 0.375, 0.3132], ["As", 0.625, 0.625, 0.3132], ["As", 0.875, 0.875, 0.3132], ["In", 0.0, 0.0, 0.2685], ["In", 0.25, 0.25, 0.2685], ["In", 0.0, 0.5, 0.2685], ["In", 0.25, 0.75, 0.2685], ["In", 0.5, 0.0, 0.2685], ["In", 0.75, 0.25, 0.2685], ["In", 0.5, 0.5, 0.2685], ["In", 0.75, 0.75, 0.2685], ["As", 0.125, 0.375, 0.2237], ["As", 0.375, 0.125, 0.2237], ["As", 0.125, 0.875, 0.2237], ["As", 0.375, 0.625, 0.2237], ["As", 0.625, 0.375, 0.2237], ["As", 0.875, 0.125, 0.2237], ["As", 0.625, 0.875, 0.2237], ["As", 0.875, 0.625, 0.2237], ["In", 0.0, 0.25, 0.179], ["In", 0.25, 0.0, 0.179], ["In", 0.0, 0.75, 0.179], ["In", 0.25, 0.5, 0.179], ["In", 0.5, 0.25, 0.179], ["In", 0.75, 0.0, 0.179], ["In", 0.5, 0.75, 0.179], ["In", 0.75, 0.5, 0.179], ["As", 0.125, 0.125, 0.1342], ["As", 0.375, 0.375, 0.1342], ["As", 0.125, 0.625, 0.1342], ["As", 0.375, 0.875, 0.1342], ["As", 0.625, 0.125, 0.1342], ["As", 0.875, 0.375, 0.1342], ["As", 0.625, 0.625, 0.1342], ["As", 0.875, 0.875, 0.1342], ["In", 0.001, 0.9978, 0.0903], ["In", 0.2493, 0.2533, 0.0907], ["In", 0.002, 0.4996, 0.0915], ["In", 0.2583, 0.7444, 0.0901], ["In", 0.5023, 0.0018, 0.0867], ["In", 0.7507, 0.2422, 0.0904], ["In", 0.4943, 0.5055, 0.0924], ["In", 0.747, 0.7549, 0.0902], ["As", 0.1241, 0.3786, 0.045], ["As", 0.3817, 0.1454, 0.0452], ["As", 0.1344, 0.8772, 0.0474], ["As", 0.3554, 0.5992, 0.046], ["As", 0.6217, 0.3756, 0.0516], ["As", 0.8619, 0.1026, 0.044], ["As", 0.6251, 0.8638, 0.0386], ["As", 0.8896, 0.637, 0.0489], ["In", 0.9856, 0.2493, 0.0125], ["In", 0.2438, 0.0238, 0.0075], ["In", 0.0429, 0.727, 0.0039], ["In", 0.2197, 0.4839, 0.9859], ["In", 0.4721, 0.3053, 0.0026], ["In", 0.7869, 0.9436, 0.9938], ["In", 0.4993, 0.7058, 0.007], ["In", 0.7596, 0.5003, 0.0168], ["Si", 0.7243, 0.9306, 0.7366], ["Si", 0.4161, 0.8217, 0.8337], ["O", 0.4998, 0.7274, 0.5923], ["Si", 0.6372, 0.1496, 0.5909], ["Si", 0.034, 0.7605, 0.6793], ["Si", 0.1117, 0.3929, 0.6249], ["O", 0.5783, 0.1497, 0.8111], ["Si", 0.3992, 0.8669, 0.9442], ["O", 0.2633, 0.9314, 0.702], ["Si", 0.432, 0.3565, 0.5062], ["Sr", 0.1561, 0.6288, 0.7646], ["Si", 0.0179, 0.6251, 0.5998], ["O", 0.4337, 0.9497, 0.8387], ["O", 0.043, 0.5063, 0.6179], ["O", 0.7619, 0.0166, 0.9413], ["O", 0.7618, 0.2224, 0.7824], ["Sr", 0.3792, 0.3608, 0.9004], ["O", 0.1738, 0.3709, 0.5825], ["Si", 0.9314, 0.5747, 0.7248], ["O", 0.5956, 0.7914, 0.6586], ["O", 0.218, 0.0585, 0.7687], ["O", 0.1798, 0.4565, 0.9223], ["Si", 0.3793, 0.8984, 0.5034], ["Sr", 0.6168, 0.3681, 0.8169], ["Si", 0.0814, 0.1337, 0.9386], ["O", 0.3891, 0.7727, 0.5171], ["Sr", 0.3741, 0.126, 0.8105], ["O", 0.3742, 0.9571, 0.9767], ["Sr", 0.0883, 0.3009, 0.7096], ["Si", 0.5249, 0.0548, 0.7147], ["O", 0.5699, 0.2665, 0.9561], ["O", 0.8497, 0.9711, 0.5665], ["Si", 0.1604, 0.9872, 0.5408], ["O", 0.1297, 0.922, 0.5799], ["O", 0.0729, 0.9538, 0.5054], ["Sr", 0.2587, 0.6521, 0.903], ["Si", 0.6505, 0.393, 0.6194], ["Si", 0.9639, 0.8212, 0.9259], ["Sr", 0.1402, 0.0403, 0.6452], ["O", 0.234, 0.1451, 0.6976], ["O", 0.1019, 0.1204, 0.9859], ["O", 0.3599, 0.3518, 0.4672], ["O", 0.9078, 0.6411, 0.5761], ["O", 0.5009, 0.953, 0.504], ["O", 0.8917, 0.3865, 0.7944], ["O", 0.5199, 0.6282, 0.7362], ["Si", 0.1285, 0.6138, 0.5204], ["O", 0.9617, 0.4189, 0.918], ["O", 0.5974, 0.9459, 0.7213], ["Sr", 0.8997, 0.1915, 0.5973], ["Si", 0.1586, 0.8105, 0.8293], ["Sr", 0.5863, 0.7603, 0.5289], ["O", 0.1538, 0.7464, 0.6995], ["O", 0.915, 0.917, 0.8991], ["Sr", 0.6974, 0.7169, 0.8054], ["Si", 0.4406, 0.0518, 0.6266], ["O", 0.1034, 0.7025, 0.8531], ["O", 0.1174, 0.6575, 0.5667], ["O", 0.4639, 0.7468, 0.871], ["Si", 0.9674, 0.6815, 0.857], ["Sr", 0.9032, 0.952, 0.8134], ["Si", 0.276, 0.0506, 0.7253], ["O", 0.5995, 0.1526, 0.7342], ["O", 0.0378, 0.7159, 0.6345], ["Si", 0.4282, 0.6802, 0.762], ["Si", 0.8486, 0.4101, 0.941], ["O", 0.6307, 0.6821, 0.9159], ["O", 0.2783, 0.2606, 0.8522], ["O", 0.3391, 0.9057, 0.4579], ["O", 0.1065, 0.8148, 0.7878], ["O", 0.5086, 0.4628, 0.5059], ["O", 0.7103, 0.0613, 0.6147], ["O", 0.3591, 0.3954, 0.9728], ["Si", 0.1832, 0.3228, 0.8284], ["Si", 0.6257, 0.3301, 0.9202], ["Sr", 0.8148, 0.0345, 0.5019], ["O", 0.501, 0.2434, 0.5135], ["Sr", 0.3034, 0.7872, 0.5869], ["O", 0.8715, 0.3761, 0.9868], ["Si", 0.8649, 0.5139, 0.8088], ["O", 0.8036, 0.0745, 0.8681], ["Sr", 0.9588, 0.8143, 0.5425], ["Si", 0.5578, 0.8248, 0.6167], ["O", 0.142, 0.3149, 0.5104], ["Si", 0.6243, 0.2022, 0.5063], ["O", 0.9515, 0.6971, 0.7077], ["O", 0.17, 0.7151, 0.495], ["O", 0.6633, 0.6318, 0.4793], ["O", 0.6242, 0.5957, 0.9859], ["O", 0.0472, 0.0742, 0.8185], ["O", 0.6856, 0.2673, 0.6023], ["O", 0.6563, 0.8456, 0.8645], ["O", 0.8739, 0.4148, 0.4701], ["Si", 0.7777, 0.4086, 0.7009], ["O", 0.5915, 0.4645, 0.9228], ["O", 0.4011, 0.74, 0.9584], ["Si", 0.1773, 0.9259, 0.9048], ["O", 0.9524, 0.5542, 0.8426], ["O", 0.3186, 0.0895, 0.6216], ["Si", 0.8216, 0.3227, 0.7614], ["O", 0.096, 0.8496, 0.9319], ["O", 0.0412, 0.5052, 0.7274], ["O", 0.216, 0.5133, 0.5228], ["O", 0.9415, 0.0714, 0.6491], ["O", 0.3452, 0.3534, 0.5437], ["O", 0.0242, 0.14, 0.7425], ["O", 0.0296, 0.2935, 0.6338], ["Si", 0.2789, 0.7976, 0.6975], ["O", 0.6626, 0.8655, 0.5871], ["O", 0.1518, 0.635, 0.974], ["O", 0.9574, 0.1838, 0.5206], ["O", 0.3308, 0.7454, 0.7377], ["O", 0.104, 0.2615, 0.9306], ["Si", 0.0969, 0.1256, 0.7804], ["O", 0.2093, 0.3942, 0.6561], ["O", 0.7136, 0.2975, 0.5026], ["O", 0.7614, 0.8197, 0.7548], ["O", 0.9529, 0.7024, 0.9053], ["O", 0.3558, 0.5254, 0.8627], ["O", 0.4345, 0.3932, 0.8074], ["O", 0.7182, 0.4015, 0.7449], ["O", 0.3363, 0.7577, 0.6585], ["O", 0.2982, 0.874, 0.9118], ["O", 0.4939, 0.0755, 0.6698], ["O", 0.4679, 0.9283, 0.6127], ["O", 0.3513, 0.5909, 0.7863], ["O", 0.641, 0.1206, 0.4692], ["Sr", 0.8015, 0.5024, 0.5312], ["O", 0.6621, 0.127, 0.5446], ["O", 0.2885, 0.7789, 0.8325], ["O", 0.8251, 0.8896, 0.6379], ["Si", 0.5745, 0.7887, 0.8937], ["O", 0.0047, 0.8902, 0.6794], ["O", 0.5745, 0.2848, 0.8807], ["O", 0.707, 0.38, 0.664], ["O", 0.0855, 0.352, 0.86], ["O", 0.5227, 0.4106, 0.628], ["O", 0.1291, 0.1515, 0.468], ["O", 0.4769, 0.7665, 0.7953], ["O", 0.0122, 0.572, 0.5035], ["O", 0.7604, 0.3289, 0.921], ["Sr", 0.5077, 0.6225, 0.665], ["Si", 0.0843, 0.3763, 0.9062], ["O", 0.7123, 0.4751, 0.5915], ["O", 0.2896, 0.9591, 0.5318], ["O", 0.8826, 0.5902, 0.7696], ["O", 0.8084, 0.8381, 0.4944], ["O", 0.5226, 0.8835, 0.9244], ["Si", 0.0849, 0.1921, 0.512], ["O", 0.1703, 0.0526, 0.9182], ["O", 0.8137, 0.9827, 0.7064], ["Si", 0.7649, 0.9433, 0.6006], ["O", 0.1475, 0.2528, 0.7901], ["Si", 0.6538, 0.5716, 0.94], ["O", 0.7266, 0.0171, 0.7754], ["Si", 0.3491, 0.4864, 0.8175], ["Si", 0.6626, 0.1333, 0.7761], ["Sr", 0.6095, 0.0454, 0.8729], ["O", 0.1512, 0.1213, 0.5456], ["Si", 0.8939, 0.9644, 0.6693], ["O", 0.8891, 0.76, 0.8338], ["Si", 0.2173, 0.3895, 0.5389], ["O", 0.7422, 0.5244, 0.8241], ["O", 0.1442, 0.9127, 0.8598], ["Sr", 0.3594, 0.3007, 0.6206], ["O", 0.915, 0.823, 0.9708], ["O", 0.408, 0.0551, 0.7388], ["Si", 0.8556, 0.036, 0.9079], ["O", 0.2207, 0.4432, 0.81], ["O", 0.8373, 0.5244, 0.6959], ["O", 0.9551, 0.1091, 0.9282], ["O", 0.5089, 0.1421, 0.5997], ["O", 0.8719, 0.3159, 0.7167], ["O", 0.7841, 0.5308, 0.9453]]}, "structure_after_r2scan": {"lattice_angstrom": [[12.219, 0.0, 0.0], [0.0, 12.219, 0.0], [0.0, 0.0, 34.133]], "sites_fractional": [["In", 0.0622, 0.0, 0.4484], ["In", 0.2459, 0.255, 0.4374], ["In", 0.9914, 0.4994, 0.4494], ["In", 0.2668, 0.7416, 0.4511], ["In", 0.5, 0.9851, 0.4469], ["In", 0.7909, 0.2859, 0.4448], ["In", 0.5653, 0.5327, 0.4459], ["In", 0.7658, 0.7552, 0.4479], ["As", 0.1172, 0.387, 0.4006], ["As", 0.3803, 0.1217, 0.4024], ["As", 0.1417, 0.8607, 0.3997], ["As", 0.394, 0.6218, 0.406], ["As", 0.6373, 0.3756, 0.4008], ["As", 0.8924, 0.1195, 0.4078], ["As", 0.6302, 0.8705, 0.4021], ["As", 0.8837, 0.6311, 0.4016], ["In", 0.9994, 0.2499, 0.3582], ["In", 0.2539, 0.0013, 0.3578], ["In", 0.0017, 0.7541, 0.3569], ["In", 0.2574, 0.5064, 0.3598], ["In", 0.5011, 0.2523, 0.3591], ["In", 0.7541, 0.0049, 0.3604], ["In", 0.5005, 0.752, 0.358], ["In", 0.7569, 0.5061, 0.3577], ["As", 0.125, 0.125, 0.3132], ["As", 0.375, 0.375, 0.3132], ["As", 0.125, 0.625, 0.3132], ["As", 0.375, 0.875, 0.3132], ["As", 0.625, 0.125, 0.3132], ["As", 0.875, 0.375, 0.3132], ["As", 0.625, 0.625, 0.3132], ["As", 0.875, 0.875, 0.3132], ["In", 0.0, 0.0, 0.2685], ["In", 0.25, 0.25, 0.2685], ["In", 0.0, 0.5, 0.2685], ["In", 0.25, 0.75, 0.2685], ["In", 0.5, 0.0, 0.2685], ["In", 0.75, 0.25, 0.2685], ["In", 0.5, 0.5, 0.2685], ["In", 0.75, 0.75, 0.2685], ["As", 0.125, 0.375, 0.2237], ["As", 0.375, 0.125, 0.2237], ["As", 0.125, 0.875, 0.2237], ["As", 0.375, 0.625, 0.2237], ["As", 0.625, 0.375, 0.2237], ["As", 0.875, 0.125, 0.2237], ["As", 0.625, 0.875, 0.2237], ["As", 0.875, 0.625, 0.2237], ["In", 0.0, 0.25, 0.179], ["In", 0.25, 0.0, 0.179], ["In", 0.0, 0.75, 0.179], ["In", 0.25, 0.5, 0.179], ["In", 0.5, 0.25, 0.179], ["In", 0.75, 0.0, 0.179], ["In", 0.5, 0.75, 0.179], ["In", 0.75, 0.5, 0.179], ["As", 0.125, 0.125, 0.1342], ["As", 0.375, 0.375, 0.1342], ["As", 0.125, 0.625, 0.1342], ["As", 0.375, 0.875, 0.1342], ["As", 0.625, 0.125, 0.1342], ["As", 0.875, 0.375, 0.1342], ["As", 0.625, 0.625, 0.1342], ["As", 0.875, 0.875, 0.1342], ["In", 0.9982, 1.0, 0.0891], ["In", 0.2477, 0.2531, 0.09], ["In", 0.9996, 0.5013, 0.091], ["In", 0.2559, 0.7466, 0.0885], ["In", 0.501, 0.0009, 0.0858], ["In", 0.7481, 0.2442, 0.09], ["In", 0.4932, 0.5069, 0.0921], ["In", 0.7454, 0.7544, 0.0892], ["As", 0.1172, 0.3757, 0.0445], ["As", 0.3782, 0.1447, 0.0431], ["As", 0.1302, 0.8795, 0.0443], ["As", 0.3491, 0.5938, 0.0451], ["As", 0.6184, 0.3765, 0.0506], ["As", 0.8528, 0.0993, 0.0427], ["As", 0.619, 0.8574, 0.0366], ["As", 0.882, 0.6312, 0.0466], ["In", 0.9738, 0.2492, 0.0122], ["In", 0.2394, 0.0266, 0.0035], ["In", 0.0352, 0.7241, 0.0035], ["In", 0.2133, 0.4746, 0.9846], ["In", 0.4665, 0.3074, 0.0014], ["In", 0.7776, 0.9393, 0.991], ["In", 0.4928, 0.6973, 0.0045], ["In", 0.7537, 0.4955, 0.0117], ["Si", 0.7249, 0.9375, 0.7342], ["Si", 0.405, 0.8298, 0.8325], ["O", 0.4686, 0.7304, 0.5918], ["Si", 0.5977, 0.1591, 0.5877], ["Si", 0.0247, 0.7726, 0.6747], ["Si", 0.1063, 0.387, 0.6206], ["O", 0.5775, 0.1539, 0.807], ["Si", 0.3922, 0.86, 0.9424], ["O", 0.2492, 0.9528, 0.7012], ["Si", 0.4235, 0.3779, 0.4962], ["Sr", 0.1472, 0.6551, 0.765], ["Si", 0.0141, 0.6251, 0.5966], ["O", 0.4281, 0.9556, 0.841], ["O", 0.0391, 0.4991, 0.6081], ["O", 0.7554, 0.0092, 0.9379], ["O", 0.7409, 0.2477, 0.7734], ["Sr", 0.3715, 0.3759, 0.8936], ["O", 0.2047, 0.372, 0.5871], ["Si", 0.9161, 0.5997, 0.7211], ["O", 0.5801, 0.8064, 0.6523], ["O", 0.219, 0.0756, 0.7665], ["O", 0.1683, 0.4492, 0.9223], ["Si", 0.3653, 0.8861, 0.5045], ["Sr", 0.6205, 0.3625, 0.8244], ["Si", 0.0736, 0.1334, 0.9368], ["O", 0.3447, 0.7555, 0.5115], ["Sr", 0.3752, 0.1231, 0.8099], ["O", 0.3687, 0.9539, 0.9738], ["Sr", 0.0824, 0.3469, 0.7182], ["Si", 0.5187, 0.0451, 0.713], ["O", 0.5856, 0.2685, 0.9615], ["O", 0.8171, 0.9872, 0.5595], ["Si", 0.1594, 0.9873, 0.5426], ["O", 0.1156, 0.9231, 0.58], ["O", 0.0814, 0.9481, 0.5057], ["Sr", 0.224, 0.6536, 0.9063], ["Si", 0.6294, 0.4044, 0.6126], ["Si", 0.9562, 0.8105, 0.9231], ["Sr", 0.1079, 0.0956, 0.655], ["O", 0.2733, 0.1756, 0.6992], ["O", 0.0941, 0.1408, 0.9839], ["O", 0.342, 0.3766, 0.4593], ["O", 0.9004, 0.6497, 0.5762], ["O", 0.4951, 0.9104, 0.5039], ["O", 0.8799, 0.4018, 0.7835], ["O", 0.5083, 0.6505, 0.7332], ["Si", 0.1183, 0.6002, 0.5191], ["O", 0.9529, 0.4089, 0.9111], ["O", 0.5954, 0.9409, 0.7217], ["Sr", 0.8753, 0.1956, 0.5884], ["Si", 0.1459, 0.8298, 0.8278], ["Sr", 0.5349, 0.6981, 0.5284], ["O", 0.1382, 0.7698, 0.6996], ["O", 0.9106, 0.9085, 0.8967], ["Sr", 0.6817, 0.7171, 0.8005], ["Si", 0.4134, 0.0501, 0.6265], ["O", 0.0919, 0.7172, 0.8492], ["O", 0.1077, 0.6651, 0.5623], ["O", 0.4501, 0.746, 0.8672], ["Si", 0.9579, 0.684, 0.8521], ["Sr", 0.8928, 0.9452, 0.8079], ["Si", 0.2838, 0.0669, 0.7242], ["O", 0.5888, 0.1522, 0.7281], ["O", 0.0435, 0.7054, 0.6339], ["Si", 0.4169, 0.6996, 0.7598], ["Si", 0.8408, 0.4027, 0.9351], ["O", 0.6157, 0.6706, 0.9103], ["O", 0.2754, 0.2659, 0.8438], ["O", 0.3266, 0.9111, 0.4592], ["O", 0.087, 0.839, 0.7875], ["O", 0.4903, 0.4924, 0.4987], ["O", 0.6747, 0.0668, 0.6083], ["O", 0.3566, 0.3942, 0.9685], ["Si", 0.1807, 0.3308, 0.8212], ["Si", 0.6184, 0.3185, 0.9202], ["Sr", 0.8038, 0.0427, 0.4946], ["O", 0.5067, 0.2748, 0.4917], ["Sr", 0.273, 0.7951, 0.5919], ["O", 0.8645, 0.3713, 0.981], ["Si", 0.8543, 0.5244, 0.8022], ["O", 0.8016, 0.0683, 0.8652], ["Sr", 0.9488, 0.834, 0.547], ["Si", 0.5356, 0.8331, 0.6105], ["O", 0.1391, 0.3161, 0.5152], ["Si", 0.6063, 0.1931, 0.4994], ["O", 0.934, 0.7214, 0.7035], ["O", 0.1377, 0.6784, 0.4821], ["O", 0.6698, 0.6369, 0.4776], ["O", 0.6151, 0.5856, 0.9808], ["O", 0.0218, 0.0805, 0.8024], ["O", 0.6537, 0.2766, 0.5952], ["O", 0.6452, 0.8396, 0.8613], ["O", 0.8532, 0.4232, 0.4675], ["Si", 0.7783, 0.4259, 0.6891], ["O", 0.582, 0.4534, 0.9172], ["O", 0.3893, 0.7341, 0.9573], ["Si", 0.1704, 0.921, 0.9052], ["O", 0.9529, 0.5606, 0.8326], ["O", 0.2893, 0.0816, 0.6254], ["Si", 0.8023, 0.3442, 0.7511], ["O", 0.0903, 0.834, 0.9281], ["O", 0.0297, 0.5389, 0.7284], ["O", 0.2165, 0.5129, 0.5265], ["O", 0.9115, 0.0798, 0.6413], ["O", 0.3527, 0.3519, 0.5357], ["O", 0.0518, 0.1508, 0.7255], ["O", 0.0282, 0.2821, 0.6203], ["Si", 0.2641, 0.8192, 0.6977], ["O", 0.6371, 0.8661, 0.5791], ["O", 0.1409, 0.6261, 0.9741], ["O", 0.9581, 0.1795, 0.5182], ["O", 0.3155, 0.7661, 0.738], ["O", 0.1, 0.2489, 0.917], ["Si", 0.0926, 0.1344, 0.7698], ["O", 0.1779, 0.3958, 0.6599], ["O", 0.7266, 0.2486, 0.4999], ["O", 0.7656, 0.8358, 0.7578], ["O", 0.9453, 0.6929, 0.901], ["O", 0.3108, 0.5413, 0.8602], ["O", 0.4462, 0.4288, 0.8177], ["O", 0.7065, 0.4216, 0.7307], ["O", 0.3232, 0.7737, 0.66], ["O", 0.2908, 0.8672, 0.9098], ["O", 0.4755, 0.0552, 0.6692], ["O", 0.4464, 0.9359, 0.6058], ["O", 0.3447, 0.6069, 0.7842], ["O", 0.6164, 0.0986, 0.4663], ["Sr", 0.8033, 0.5193, 0.5307], ["O", 0.5941, 0.1317, 0.5415], ["O", 0.2754, 0.7984, 0.827], ["O", 0.8031, 0.8951, 0.6276], ["Si", 0.5628, 0.7818, 0.8901], ["O", 0.9905, 0.8983, 0.6665], ["O", 0.5571, 0.2626, 0.8841], ["O", 0.7224, 0.3964, 0.6492], ["O", 0.0903, 0.3717, 0.8536], ["O", 0.5116, 0.4206, 0.6326], ["O", 0.1289, 0.154, 0.4679], ["O", 0.4676, 0.7838, 0.793], ["O", 0.0047, 0.5379, 0.5093], ["O", 0.7526, 0.3224, 0.9141], ["Sr", 0.4962, 0.638, 0.6627], ["Si", 0.0789, 0.3729, 0.9006], ["O", 0.6685, 0.488, 0.5798], ["O", 0.2895, 0.953, 0.5359], ["O", 0.8519, 0.606, 0.7635], ["O", 0.8491, 0.8544, 0.4842], ["O", 0.5156, 0.8731, 0.9227], ["Si", 0.0865, 0.1924, 0.5125], ["O", 0.1655, 0.0408, 0.9249], ["O", 0.8038, 0.975, 0.6988], ["Si", 0.7322, 0.952, 0.5928], ["O", 0.1265, 0.2638, 0.7849], ["Si", 0.6434, 0.562, 0.9348], ["O", 0.7336, 0.0378, 0.768], ["Si", 0.3407, 0.5051, 0.8162], ["Si", 0.6558, 0.1444, 0.7697], ["Sr", 0.607, 0.0399, 0.8701], ["O", 0.1545, 0.1205, 0.5448], ["Si", 0.8744, 0.9662, 0.659], ["O", 0.8719, 0.7579, 0.831], ["Si", 0.226, 0.3872, 0.541], ["O", 0.7365, 0.5257, 0.8219], ["O", 0.1354, 0.9288, 0.86], ["Sr", 0.3496, 0.2956, 0.6421], ["O", 0.9085, 0.8134, 0.9678], ["O", 0.4096, 0.0431, 0.7411], ["Si", 0.8513, 0.0277, 0.9052], ["O", 0.2288, 0.4415, 0.7987], ["O", 0.8406, 0.5413, 0.6875], ["O", 0.9498, 0.0991, 0.9267], ["O", 0.4755, 0.1559, 0.6051], ["O", 0.8661, 0.3315, 0.7085], ["O", 0.7744, 0.5226, 0.9392]]}, "definitions": "The barrier for holes is the channel's valence edge less the insulator's, and that for electrons is the insulator's conduction edge less the channel's. By our own rule, the glass's valence edge passes over one filled level for every 20 anions, which in oxides usually puts it 0.2 to 0.7 eV under the highest, and with nitrogen can put it further. Its conduction edge passes over up to as many empty levels that are spread over fewer than ten atoms.", "run_times": ["r²SCAN and HSE06 on the channel's crystal in our DFT code (8 atoms): 52 s on 16 vCPUs (AMD EPYC).", "melt, quench and vibrations of the glass with PET-MAD, 6 runs (108 atoms): 1,005 to 2,732 s each on 4 vCPUs (AMD EPYC, Intel Xeon).", "r²SCAN relaxation of the glass in our DFT code, 6 runs (108 atoms): 101 to 425 s each on 16 vCPUs (AMD EPYC, Intel Xeon).", "levels of the glass in our DFT code, once with HSE06 and twice with dielectric-dependent PBE0, 6 runs (108 atoms): 180 to 678 s each on 16 vCPUs (AMD EPYC, Intel Xeon).", "melt and quench of the insulator on the channel with PET-MAD, 10 runs (262 atoms): 1,154 to 1,690 s each on 16 vCPUs (AMD EPYC).", "r²SCAN relaxation of the stack in our DFT code, 10 runs (262 atoms): 477 to 724 s each on 16 vCPUs (Intel Xeon)."]}